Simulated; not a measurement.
{"formula": "Zr6Rh5Zn", "space_group": "Immm", "property": "electric field gradients and quadrupole couplings", "method": {"name": "r²SCAN", "program": "dft", "known_error": "In our tests on 74 crystals, 83 quadrupole couplings of various elements lay typically 10% from the measured ones, and within 25% four times in five, though small ones can be far off."}, "notes": ["The gradients are for atoms at rest. Vzz is the tensor's principal value of largest size. A coupling is the size of eQVzz/h, for the isotope's tabulated quadrupole moment Q (Stone, IAEA, INDC(NDS)-0833, 2021). A site's number counts its element's sites in the structure's order."], "structure": {"cell": {"a": 4.585, "b": 6.532, "c": 14.364}, "sites": [["Zr", "4g", 0, 0.2436, 0], ["Zr", "8l", 0, 0.2482, 0.3302], ["Rh", "2b", 0, 0.5, 0.5], ["Rh", "4i", 0, 0, 0.1672], ["Rh", "4j", 0.5, 0, 0.3571], ["Zn", "2c", 0.5, 0.5, 0]], "relaxed_in": "r²SCAN", "starting_structure": "a calculated one from the Alexandria database"}, "values": {"sites": {"Zr1": {"Vzz_1e21_V_per_m2": -3.81, "asymmetry": 0.62, "isotope": "91Zr", "quadrupole_coupling_size_MHz": 16.2, "highest_NQR_line_MHz": 4.57}, "Zr2": {"Vzz_1e21_V_per_m2": 2.25, "asymmetry": 0.17, "isotope": "91Zr", "quadrupole_coupling_size_MHz": 9.57, "highest_NQR_line_MHz": 2.85}, "Rh1": {"Vzz_1e21_V_per_m2": 6.92, "asymmetry": 0.52}, "Rh2": {"Vzz_1e21_V_per_m2": 3.38, "asymmetry": 0.19}, "Rh3": {"Vzz_1e21_V_per_m2": -7.49, "asymmetry": 0.55}, "Zn": {"Vzz_1e21_V_per_m2": -1.92, "asymmetry": 0.51, "Vzz_axis": "along c", "isotope": "67Zn", "quadrupole_coupling_size_MHz": 5.65, "highest_NQR_line_MHz": 1.62}}}, "ground_state": {"method": "r²SCAN", "program": "dft", "energy_above_hull_meV_per_atom": 76, "magnetic_order": "none"}, "notes_on_the_results": {"notes": ["At Zr1, Zr2, Rh1, Rh2 and Rh3, a coarser mesh of k-points may change the gradient by up to a quarter, or by 0.04 × 10²¹ V/m² where it is small."]}, "run_times": {"this_property": ["r²SCAN single point with electric field gradients, 2 runs (12 atoms): 22 s (480 k-points) and 28 s (960 k-points) on 16 vCPUs (Intel Xeon)."]}}